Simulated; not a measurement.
{"formula": "La2Ir2Al3", "space_group": "C2/m", "property": "relaxed structure and formation energy", "method": {"name": "r²SCAN", "program": "our DFT code", "known_error": "On alloys and other crystals with few anions or none in our tests, it missed measured formation enthalpies by 0.05 eV per atom and volumes by 1.5% on average. Its competing phases and elements may have used any of our builds. Put on one zero, their energies agreed within 0.13 meV per atom in nine of ten, but about one magnetic run in fifty ended in another state."}, "notes": ["A learned potential took the relaxation's first steps, and DFT finished it. No distortion of lower symmetry was looked for, except any that an order of spins or orbitals brings, so the crystal may be unstable against one.", "The values with spin–orbit coupling rest on a further run, with no atom moved. All the others leave it out.", "The hull is built from a list of measured and predicted phases of these elements, in the same method. Most of those were relaxed by a learned potential and then loosely by DFT, which in a few left the potential's cell as it was.", "In our tests the cohesive energies of 22 transition metals missed by 0.4 eV per atom on average, and a compound carries its elements' errors in proportion.", "The states at the Fermi level are averaged over about 0.1 eV.", "A label such as Al1 counts that element's sites, in the structure's order.", "The formation energy is relative to double hcp La, fcc Ir and fcc Al.", "Our list of phases has no other structure of this formula, so none was compared."], "structure": {"cell": {"a": 10.888, "b": 4.156, "c": 7.372, "beta": 118.45}, "sites": [["La", "4i", 0.36, 0, 0.2357], ["Ir", "4i", 0.3696, 0, 0.7924], ["Al", "2a", 0, 0, 0], ["Al", "4i", 0.153, 0, 0.4329]], "relaxed_in": "r²SCAN", "before_relaxation": {"source": "a calculated one from the Alexandria database", "space_group": "C2/m", "cell": {"a": 10.758, "b": 4.188, "c": 7.369, "beta": 117.6}, "sites": [["La", "4i", 0.3592, 0, 0.233], ["Ir", "4i", 0.3696, 0, 0.7909], ["Al", "2a", 0, 0, 0], ["Al", "4i", 0.1494, 0, 0.435]]}}, "values": {"formation_energy_eV_per_atom": -0.864, "energy_above_hull_meV_per_atom": 15, "cohesive_energy_eV_per_atom": 5.56, "band_gap_eV": 0.0, "states_at_fermi_level_per_eV_per_atom": 0.5, "unenhanced_sommerfeld_coefficient_mJ_per_K2_per_mol_of_atoms": 1.17, "density_g_per_cm3": 8.42, "volume_Å3_per_atom": 20.95, "magnetic_order": "none", "formation_energy_with_spin_orbit_eV_per_atom": -0.858, "band_gap_with_spin_orbit_eV": 0.0, "states_at_fermi_level_with_spin_orbit_per_eV_per_atom": 0.51, "dimensions_of_bonding": 3, "is_polar": false, "nearest_neighbours_Å": {"Ir–Al": 2.57, "La–Ir": 3.05}, "neighbours": {"La": "4 Ir (1 at 3.05, 2 at 3.18 and 1 at 3.32 Å), 8 Al at 3.21 to 3.49 Å and 3 La (1 at 3.63 and 2 at 3.77 Å)", "Ir": "5 Al (2 at 2.57, 1 at 2.58 and 2 at 2.60 Å), 1 Ir at 3.02 Å and 4 La (1 at 3.05, 2 at 3.18 and 1 at 3.32 Å)", "Al1": "4 Ir at 2.57 Å, 2 Al at 2.81 Å and 6 La (2 at 3.45 and 4 at 3.49 Å) [icosahedron]", "Al2": "3 Ir (1 at 2.58 and 2 at 2.60 Å), 3 Al (2 at 2.79 and 1 at 2.81 Å) and 5 La (1 at 3.21, 2 at 3.26 and 2 at 3.49 Å)"}, "lowest_mixture_of_other_formulas": [{"formula": "LaIrAl2", "space_group": "Cmcm", "share_of_atoms": 0.571, "formation_energy_eV_per_atom": -0.871, "structure_is_by_analogy": true}, {"formula": "LaIrAl", "space_group": "Pnma", "share_of_atoms": 0.429, "formation_energy_eV_per_atom": -0.888, "structure_is_by_analogy": true}], "energy_above_that_mixture_meV_per_atom": 15}, "repeats": [{"of": "relaxation and ground state", "report": ["VASP relaxed La₂Ir₂Al₃ again in r²SCAN, from our DFT code's structure but with its own starting spins, with VASP's own PAW files and energies of the elements. Our DFT code's values are in brackets.", "It has space group C2/m, with a = 10.877 Å (10.888 Å), b = 4.163 Å (4.156 Å), c = 7.353 Å (7.372 Å), β = 118.45° (118.45°), and no atom shifted by more than 0.005 Å within the cell.", "Formation energy: −0.866 eV per atom (−0.864).", "Volume: 20.91 Å³ per atom (20.95).", "Gap: 0.00 eV (0.00)."], "run_times": {"this_calculation": ["The learned potential PET-OMat, finite-difference Hessian to precondition DFT's relaxation, 2 runs (7 atoms): 9 s each on 4 vCPUs (AMD EPYC)."]}}], "notes_on_the_results": {"notes": ["The relaxed crystal is itself among the listed phases, one from Alexandria.", "No lower state came from starting with parallel or opposed spins."]}, "run_times": {"relaxation_and_ground_state": ["The learned potential PET-MAD, first guess at the structure, which DFT may not use (7 atoms): 17 s on 4 vCPUs (AMD EPYC).", "Our DFT code, r²SCAN single point, 7 runs (7 atoms): from 10 s (240 k-points, light settings) to 25 s (240 k-points, spin-polarised, light settings) on 4 vCPUs (AMD EPYC), summing to 2.1 min.", "Our DFT code, r²SCAN single point, 5 runs: from 9 s to 18 s (both of those: 14 atoms, 120 k-points, spin-polarised, light settings) on 16 vCPUs (AMD EPYC), summing to 66 s.", "Our DFT code, r²SCAN relaxation, 2 runs (7 atoms): 13 s (288 k-points, 6 steps) and 14 s (672 k-points, 4 steps) on 16 vCPUs (AMD EPYC).", "Our DFT code, r²SCAN single point with band energies (7 atoms, 288 k-points, bands at 386 k-points): 10 s on 16 vCPUs (AMD EPYC).", "Our DFT code, r²SCAN single point with density of states (7 atoms, 135 k-points, 1,080-point k-mesh for the density of states): 12 s on 16 vCPUs (AMD EPYC).", "Our DFT code, r²SCAN+SOC single point with density of states (7 atoms, 135 k-points, 1,080-point k-mesh for the density of states): 30 s on 16 vCPUs (AMD EPYC).", "Together these used 48 vCPU-minutes."]}}